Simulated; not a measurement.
{"formula": "YSc3Ru2", "space_group": "P4/mmm", "property": "relaxed structure and formation energy", "method": {"name": "r²SCAN", "program": "dft", "known_error": "On alloys and other crystals with few anions or none in our tests, it missed measured formation enthalpies by 0.05 eV per atom and volumes by 1.5% on average. Its competing phases and elements may have used any of our builds. Put on one zero, their energies agreed within 0.13 meV per atom in nine of ten, but about one magnetic run in fifty ended in another state."}, "notes": ["A learned potential took the relaxation's first steps, and DFT finished it. No distortion of lower symmetry was looked for, except any that an order of spins or orbitals brings, so the crystal may be unstable against one.", "The hull is built from a list of measured and predicted phases of these elements, in the same method. Most of those were relaxed by a learned potential and then loosely by DFT, which in a few left the potential's cell as it was.", "In our tests the cohesive energies of 22 transition metals missed by 0.4 eV per atom on average, and a compound carries its elements' errors in proportion.", "The states at the Fermi level are averaged over about 0.1 eV.", "A label such as Sc1 counts that element's sites, in the structure's order.", "The formation energy is relative to hcp Y (ferromagnetic in r²SCAN, unlike the real metal; the moments lower that metal by about 40 meV per Y atom), hcp Sc (ferromagnetic in r²SCAN, unlike the real metal; the moments lower that metal by about 40 meV per Sc atom) and hcp Ru.", "Our list of phases has no other structure of this formula, so none was compared."], "caution": "Some of these results are doubtful; see the notes after them.", "structure": {"cell": {"a": 3.249, "c": 11.648}, "sites": [["Y", "1a", 0, 0, 0], ["Sc", "1d", 0.5, 0.5, 0.5], ["Sc", "2h", 0.5, 0.5, 0.2363], ["Ru", "2g", 0, 0, 0.3595]], "relaxed_in": "r²SCAN", "before_relaxation": {"source": "a calculated one from the Alexandria database", "space_group": "P4/mmm", "cell": {"a": 3.258, "c": 11.554}, "sites": [["Y", "1a", 0, 0, 0], ["Sc", "1d", 0.5, 0.5, 0.5], ["Sc", "2h", 0.5, 0.5, 0.2316], ["Ru", "2g", 0, 0, 0.3571]]}}, "values": {"formation_energy_eV_per_atom": -0.421, "energy_above_hull_meV_per_atom": 54, "cohesive_energy_eV_per_atom": 5.22, "band_gap_eV": 0.0, "states_at_fermi_level_per_eV_per_atom": 0.73, "unenhanced_sommerfeld_coefficient_mJ_per_K2_per_mol_of_atoms": 1.72, "density_g_per_cm3": 5.75, "volume_Å3_per_atom": 20.49, "magnetic_order": "ferromagnetic", "kind_of_order_is_decided_in_this_method": false, "net_moment_μB_per_formula_unit": 0.18, "dimensions_of_bonding": 3, "is_polar": false, "nearest_neighbours_Å": {"Sc–Ru": 2.71, "Y–Y": 3.25}, "neighbours": {"Y": "4 Y at 3.25 Å and 8 Sc at 3.59 Å [cuboctahedron]", "Sc1": "8 Ru at 2.82 Å and 6 Sc (2 at 3.07 and 4 at 3.25 Å)", "Sc2": "4 Ru at 2.71 Å, 5 Sc (1 at 3.07 and 4 at 3.25 Å) and 4 Y at 3.59 Å", "Ru": "8 Sc (4 at 2.71 and 4 at 2.82 Å) [cube]"}, "shortest_distances_of_other_pairs_Å": {"Ru–Ru": 3.25}, "lowest_mixture_of_other_formulas": [{"formula": "Sc2Ru", "space_group": "I4/mmm", "share_of_atoms": 0.5, "formation_energy_eV_per_atom": -0.506, "structure_is_from": "OQMD"}, {"formula": "Sc3Ru2", "space_group": "I4/mmm", "share_of_atoms": 0.278, "formation_energy_eV_per_atom": -0.564, "structure_is_by_analogy": true}, {"formula": "Y3Ru", "space_group": "Pnma", "share_of_atoms": 0.222, "formation_energy_eV_per_atom": -0.293, "structure_is_from": "the Materials Project"}], "energy_above_that_mixture_meV_per_atom": 54}, "notes_on_the_results": {"notes": ["The magnetic order is undecided, since the lowest states are too close to rank with confidence. DFT often gives a metal weak moments that the real one lacks, so this one's may not be real."]}, "run_times": {"relaxation_and_ground_state": ["The learned potential PET-MAD, first guess at the structure, which DFT may not use (6 atoms): 9 s on 4 vCPUs (AMD EPYC).", "r²SCAN single point, 10 runs: from 8 s (6 atoms, 256 k-points, light settings) to 46 s (12 atoms, 128 k-points, spin-polarised, light settings) on 4 vCPUs (AMD EPYC), summing to 3.8 min.", "r²SCAN relaxation (6 atoms, 288 k-points, spin-polarised, 5 steps): 12 s on 16 vCPUs (AMD EPYC).", "r²SCAN single point with band energies (6 atoms, 726 k-points, bands at 164 k-points, spin-polarised): 14 s on 16 vCPUs (AMD EPYC).", "Together these used 23 vCPU-minutes."]}}